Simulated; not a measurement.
{"formula": "C13H12BrF3O2", "space_group": "P2_1", "property": "refractive index and optical absorption", "method": {"name": "r²SCAN+rVV10 by independent particles, moved to HSE06's gap, without excitons, local fields, phonons or spin–orbit coupling", "program": "dft", "known_error": "In our tests on three crystals of molecules or rare-gas atoms the refractive index was 6 to 9% too high, partly because their relaxed cells are denser than the measured ones."}, "notes": ["Local fields, which are strong in a molecule or a molecular ion, would lower the index most along its bonds, and can halve the birefringence, though they hardly changed a carbonate's.", "The onsets rest on HSE06's gap, which is too narrow in such crystals, and leave out excitons, which lower a real edge and so take back much of that error, or reverse it. In our two tests, that gap lay 0.3 and 0.4 eV above the measured edge of absorption.", "The remaining notes are on the crystal's structure and ground state.", "In a crystal of molecules, the gap in r²SCAN+rVV10 was typically 35 to 45% narrower than by G₀W₀ in our tests."], "values": {"refractive_index_at_long_wavelengths": 1.72, "electronic_permittivity": 2.96, "refractive_index_at_589_nm": 1.77, "refractive_index_at_589_nm_by_polarisation": {"along b": 1.59, "nearly perpendicular to the bc plane": 1.71, "at 9° from c": 1.99}, "birefringence_at_long_wavelengths": 0.331, "birefringence_at_589_nm": 0.407, "abbe_number": 18, "onset_of_direct_absorption_at_1_per_μm_eV": 4.13, "onset_above_band_gap_eV": 0.02, "onset_of_direct_absorption_at_10_per_μm_eV": 4.22, "direct_absorption_at_589_nm_per_μm": 0, "efficiency_of_an_ideal_solar_cell_0.5_μm_thick_by_direct_absorption_percent": 0.0}, "structure": {"cell": {"a": 5.624, "b": 7.421, "c": 15.333, "beta": 100.75}, "sites": [["C", "2a", 0.0212, 0.0072, 0.3204], ["C", "2a", 0.0372, 0.9712, -0.0011], ["C", "2a", 0.0486, 0.6781, 0.634], ["C", "2a", 0.0496, 1, 0.1596], ["C", "2a", 0.135, 0.0573, 0.2421], ["C", "2a", 0.133, 0.9942, 0.9224], ["C", "2a", 0.1608, 0.0288, 0.0821], ["C", "2a", 0.2063, 0.9014, 0.388], ["C", "2a", 0.2548, 0.7133, 0.3572], ["C", "2a", 0.3582, 0.0748, 0.9301], ["C", "2a", 0.3878, 0.1103, 0.0871], ["C", "2a", 0.4839, 0.6282, 0.4046], ["C", "2a", 0.4861, 0.1341, 0.0115], ["H", "2a", 0.0356, 0.9486, 0.8585], ["H", "2a", 0.1179, 0.423, 0.8525], ["H", "2a", 0.137, 0.4055, 0.006], ["H", "2a", 0.1407, 0.8865, 0.4507], ["H", "2a", 0.1569, 0.2962, 0.7242], ["H", "2a", 0.3015, 0.1347, 0.258], ["H", "2a", 0.3784, 0.9736, 0.4031], ["H", "2a", 0.3387, 0.6968, 0.9844], ["H", "2a", 0.3632, 0.203, 0.6124], ["H", "2a", 0.4965, 0.6428, 0.4761], ["H", "2a", 0.4914, 0.1541, 0.1503], ["H", "2a", 0.4938, 0.4874, 0.3861], ["O", "2a", 0.1155, 0.6371, 0.2983], ["O", "2a", 0.1991, 0.4137, 0.7028], ["Br", "2a", 0.508, 0.0964, 0.8295], ["F", "2a", 0.1541, 0.6374, 0.5638], ["F", "2a", 0.1465, 0.2797, 0.398], ["F", "2a", 0.2057, 0.7802, 0.6887]], "relaxed_in": "r²SCAN+rVV10", "starting_structure": "a measured one from the Crystallography Open Database"}, "ground_state": {"method": "r²SCAN+rVV10", "program": "dft", "energy_above_hull_meV_per_atom": 236, "magnetic_order": "none"}, "notes_on_the_results": {"notes": ["Every transition is moved up by 0.73 eV, which makes the least direct gap 4.13 eV, as in HSE06. That is also its band gap, to within 0.02 eV.", "The transition across r²SCAN+rVV10's least direct gap, at Γ, is forbidden or nearly so: its Kane energy 2|p|²/m is under 0.01 eV. The first transition at that point whose mean Kane energy is 1 eV or more lies 0.17 eV higher. But absorption is strong just above that gap, so the transition across the least direct gap doesn't describe the edge.", "Some polarisation reaches 1 per μm at 4.13 eV, and each has done so by 4.46 eV. But they don't all reach it at once until 4.89 eV.", "Up to 11 eV, the mean ε₂, smoothed by 0.1 eV, has 5 peaks, of which the lowest in energy and the most prominent are 6.2 at 4.3 eV, 2.2 at 5.2 eV, 1.5 at 5.9 eV and 1.8 at 8.1 eV.", "The remaining notes are on the crystal's structure and ground state.", "Its volume ends 9% smaller than in the measured structure from which it began. The calculation leaves out thermal and zero-point expansion."]}, "run_times": {"this_property": ["HSE06 single point with band energies (62 atoms, 18 k-points, bands at 7 k-points): 97 s on 32 vCPUs (Intel Xeon).", "r²SCAN+rVV10 single point with independent-particle optics (62 atoms, 30 k-points, 255 bands, k·p interpolation between the k-points): 37 s on 16 vCPUs (AMD EPYC).", "r²SCAN+rVV10 single point with independent-particle optics (62 atoms, 30 k-points, 1 k-point for the optics, 87 empty bands): 60 s on 16 vCPUs (Intel Xeon).", "Together these used 78 vCPU-minutes."]}}